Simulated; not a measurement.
{"formula": "Ti2Ni2Sn", "space_group": "P4/mbm", "property": "plasma frequency and Fermi velocity", "method": {"name": "r²SCAN", "program": "The DFT code and BoltzTraP2 26.3.1", "known_error": "In our tests on 28 metals, its plasma frequencies missed the measured ones by 13% in the median and were mostly too high, most of all in the magnets Fe and FeSn, at 1.7 and 2.6 times the measured."}, "notes": ["BoltzTraP2 interpolated the bands from 150 irreducible k-points. The sums over the Fermi surface are at 300 K, without spin–orbit coupling. The plasma frequency is Drude's, unscreened. All electrons are taken to have one mean free path λ, which isn't calculated. Correlations that make electrons heavier are left out."], "values": {"plasma_frequency_eV": 3.34, "rms_fermi_velocity_1e5_m_per_s": 3.34, "resistivity_times_mean_free_path_1e-16_ohm_m2": 15.9, "lowest_plasma_frequency_eV": 2.17, "highest_plasma_frequency_eV": 4.91, "resistivity_times_mean_free_path_along_best_axis_1e-16_ohm_m2": 8.15, "resistivity_times_mean_free_path_along_worst_axis_1e-16_ohm_m2": 30.4}, "structure": {"cell": {"a": 6.84, "c": 3.149}, "sites": [["Ti", "4g", 0.1654, 0.6654, 0], ["Ni", "4h", 0.374, 0.874, 0.5], ["Sn", "2b", 0, 0, 0.5]], "relaxed_in": "r²SCAN", "starting_structure": "a calculated one from the Alexandria database"}, "ground_state": {"method": "r²SCAN", "program": "dft", "energy_above_hull_meV_per_atom": 43, "magnetic_order": "none"}, "notes_on_the_results": {"notes": ["The plasma frequency is 2.17 eV in the ab plane and 4.91 along c, with a root mean square of 3.34. On their own k-mesh, these sums have 0.57 states per eV and atom at the Fermi level.", "The resistivity times λ is 30.4 × 10⁻¹⁶ Ω m² in the ab plane and 8.15 along c, with a harmonic mean of 15.9.", "The remaining notes are on the crystal's structure and ground state.", "Another structure of this formula, one built by analogy in space group P4_2/mnm, lies 30 meV per atom below the crystal."]}, "run_times": {"this_property": ["r²SCAN single point with band energies (10 atoms, 288 k-points, bands at 66 k-points): 20 s on 4 vCPUs (Intel Xeon).", "r²SCAN single point with band energies, 2 runs (10 atoms, 288 k-points): 7 s (bands at 150 k-points) and 9 s (bands at 320 k-points) on 16 vCPUs (AMD EPYC).", "BoltzTraP2, band interpolation and Boltzmann transport, 2 runs (10 atoms, 7 bands): 2 s (150 irreducible k-points) and 3 s (66 irreducible k-points) on 4 vCPUs (AMD EPYC).", "Together these used 5.9 vCPU-minutes."]}}